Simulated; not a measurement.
{"formula": "YbP2N4", "space_group": "Cc", "property": "refractive index and optical absorption", "method": {"name": "r²SCAN with spin–orbit coupling, by independent particles, with the shift that would give HSE06's gap without the coupling, and without excitons, local fields or phonons", "program": "dft", "known_error": "We have no test on compounds of ytterbium, and in our tests on 54 other crystals with direct gaps over 1.2 eV, it missed the refractive index measured below the gap by 3% on average."}, "notes": ["Each transition is smeared by 0.1 eV, which limits how well an onset is placed.", "HSE06 puts ytterbium's filled 4f levels too high, so a gap that starts from them is too narrow, and far too narrow with the coupling.", "The remaining notes are on the crystal's structure and ground state.", "r²SCAN binds trivalent Yb too weakly, by about 0.6 eV for each Yb atom beyond its usual error, and divalent YbCl₂ by 0.4, in our tests against measurement.", "r²SCAN puts ytterbium's filled 4f states too high, so the real gap may be much wider than r²SCAN's.", "With spin–orbit coupling a gap in r²SCAN is usually too narrow, so it needn't be nearer the real one than the gap without."], "caution": "Some of these results are doubtful; see the notes after them.", "structure": {"cell": {"a": 6.844, "b": 11.388, "c": 5.325, "beta": 128.93}, "sites": [["Yb", "4a", 0, 0.1287, 0], ["P", "4a", 0.0138, 0.4779, 0.121], ["P", "4a", 0.3074, 0.186, 0.7774], ["N", "4a", 0.0237, 0.2346, 0.581], ["N", "4a", 0.1883, 0.4924, 0.0103], ["N", "4a", 0.2694, 0.0609, 0.896], ["N", "4a", 0.4004, 0.1587, 0.5579]], "relaxed_in": "r²SCAN", "starting_structure": "a guess, made by putting other elements into another crystal's structure, and relaxing or resizing it with learned potentials"}, "values": {"refractive_index_at_long_wavelengths": 2.23, "electronic_permittivity": 4.98, "refractive_index_at_589_nm": 2.41, "refractive_index_at_589_nm_by_polarisation": {"along b": 2.34, "nearly perpendicular to the ab plane": 2.39, "at 7° from a": 2.47}, "birefringence_at_long_wavelengths": 0.11, "birefringence_at_589_nm": 0.13, "abbe_number": null, "onset_of_direct_absorption_at_1_per_μm_eV": 2.56, "onset_above_band_gap_eV": 0.07, "onset_of_direct_absorption_at_10_per_μm_eV": 2.76, "direct_absorption_at_589_nm_per_μm": 0, "efficiency_of_an_ideal_solar_cell_0.5_μm_thick_by_direct_absorption_percent": 11.1}, "ground_state": {"method": "r²SCAN", "program": "dft", "energy_above_hull_meV_per_atom": 0, "magnetic_order": "none"}, "notes_on_the_results": {"notes": ["The shift to HSE06's gap, of 2.03 eV, is probably set by d or f levels. It would then be false for the other transitions, and this spectrum far from the real one.", "Every transition is moved up by 2.03 eV, which without the coupling would make the least direct gap 2.96 eV, as in HSE06. The coupling narrows r²SCAN's least direct gap by 0.43 eV, to 0.50 eV, which the shift makes 2.53 eV. It narrows r²SCAN's band gap by 0.44 eV, and the same change turns the 2.93 eV in HSE06 into 2.50 eV.", "The polarisations' onsets lie close together: their spread, from where one reaches 1 per μm to where all do, is 0.07 eV.", "Up to 10 eV, the mean ε₂, smoothed by 0.1 eV, has peaks of 4.4 at 3.0 eV and 2.0 at 4.3 eV.", "The mean index rises by 0.3250 from 656 to 486 nm, for an Abbe number of 4.3, which doesn't count, since the crystal absorbs at or near those wavelengths.", "Sunlight (AM1.5G) offers 6.2 mA/cm² above the band gap of 2.50 eV, of which a film 500 nm thick on a mirror, with no reflection at its front, absorbs 5.5. With only the radiative loss of a perfect absorber with that gap, a film's efficiency would be 11.1%. That is as uncertain as the absorption near the edge.", "Without the coupling, by the same functional and shift, absorption would reach 1 per μm at 3.00 eV, which is 0.07 eV above its band gap of 2.93 eV; the index at 589 nm would be 2.26; the Abbe number would be 12.1; a film's efficiency would be 4.6%.", "The shift exceeds the unshifted direct gap with the coupling, so the strength of the absorption near the edge is uncertain. r²SCAN misplaces the f levels of Yb, so the transitions from or to them are unreliable.", "HSE06's own gap with the coupling is 2.34 eV, where this spectrum takes 2.50."]}, "run_times": {"this_property": ["r²SCAN single point (14 atoms, 60 k-points): 8 s on 4 vCPUs (AMD EPYC).", "HSE06 single point with band energies (14 atoms, 90 k-points, bands at 7 k-points): 3.5 min on 16 vCPUs (Intel Xeon).", "r²SCAN+SOC single point with band energies (14 atoms, 90 k-points, with a search for the band edges over many further k-points): 38 s on 16 vCPUs (Intel Xeon).", "r²SCAN+SOC single point with independent-particle optics (14 atoms, 360 k-points, 2,880-point k-mesh for the optics, 96 empty bands): 19 min on 32 vCPUs (AMD EPYC).", "r²SCAN single point with independent-particle optics (14 atoms, 360 k-points, 2,880-point k-mesh for the optics, 102 bands): 2.8 min on 16 vCPUs (Intel Xeon).", "r²SCAN single point with independent-particle optics (14 atoms, 189 k-points, 102 bands, k·p interpolation between the k-points): 92 s on 4 vCPUs (Intel Xeon).", "Together these used 12 vCPU-hours."]}}